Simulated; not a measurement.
{"material": "amorphous Hf₅₄Si₃₉Al₇ oxynitride with 50% N", "nominal_atomic_percent": {"Al": 2.72, "Hf": 21.0, "N": 30.56, "O": 30.56, "Si": 15.16}, "how_its_cells_were_made": "The learned potential PET-MAD-S 1.6 cooled 6 melts of about 100 atoms (starting temperature 4300 to 4400 K) at 95 to 97 K/ps, with its pressure corrected to DFT's, to 45% of their starting temperature, and then to 300 K in a few ps. VASP, in r²SCAN+rVV10 without spin, then relaxed each glass's atoms and volume at 0 K. Springs kept the hot anions from pairing. So fast a quench leaves more disorder than a real glass has, and the composition may really crystallise or unmix.", "cell": "Number 1 of 6. One cell's values scatter about the glass's.", "atoms_in_the_cell": {"Al": 3, "Hf": 21, "N": 31, "O": 30, "Si": 15}, "structure": {"method": "A learned potential's quench, last relaxed in r²SCAN+rVV10 by our DFT code.", "cubic_cell_side_angstrom": 10.585, "positions_angstrom": {"Al": [[5.39, 3.7, 3.79], [6.39, 9.06, 5.44], [6.63, 8.15, 2.02]], "Hf": [[3.52, 7.6, 6.48], [4.5, 7.54, 9.75], [1.91, 2.03, 7.98], [0.37, 4.74, 3.2], [4.22, 10.4, 8.03], [8.02, 4.6, 5.85], [3.78, 0.31, 4.92], [0.12, 1.81, 0.78], [7.39, 3.08, 1.11], [2.55, 2.41, 2.95], [9.47, 5.58, 0.3], [5.71, 0.56, 2.4], [0.01, 0.29, 3.72], [6.75, 0.18, 10.05], [1.12, 8.25, 9.65], [10.4, 5.9, 7.11], [6.39, 2.66, 7.57], [2.33, 5.11, 8.68], [3.9, 2.51, 10.44], [0.92, 7.94, 4.33], [9.29, 9.24, 1.21]], "N": [[2.99, 8.61, 4.64], [2.98, 4.44, 2.16], [10.06, 4.47, 5.45], [3.03, 0.9, 9.4], [7.34, 5.79, 4.26], [10.53, 1.76, 8.98], [2.22, 3.77, 10.2], [5.82, 7.22, 6.14], [0.22, 9.15, 2.81], [8.68, 10.33, 9.99], [4.56, 5.39, 4.34], [2.4, 1.35, 1.2], [6.57, 3.0, 5.33], [8.49, 6.38, 6.97], [6.96, 9.83, 1.42], [5.74, 1.71, 0.62], [10.49, 9.18, 8.12], [6.25, 0.18, 4.57], [5.94, 4.32, 2.04], [9.36, 3.25, 0.3], [5.72, 8.04, 3.69], [4.41, 2.06, 3.64], [8.56, 2.94, 7.28], [0.63, 10.27, 10.46], [6.46, 4.86, 7.54], [4.45, 3.23, 8.48], [0.62, 5.45, 1.3], [8.28, 7.42, 1.98], [3.1, 1.0, 6.68], [1.49, 3.99, 7.25], [3.97, 6.1, 7.98]], "O": [[9.97, 6.61, 3.93], [0.41, 2.71, 2.61], [9.57, 0.67, 1.98], [8.81, 1.38, 4.91], [1.83, 6.08, 3.88], [9.08, 0.36, 7.25], [0.88, 6.45, 8.74], [8.97, 4.84, 2.42], [4.76, 9.47, 6.29], [1.78, 3.57, 4.53], [8.01, 8.96, 6.2], [6.32, 7.3, 8.79], [7.52, 2.51, 9.44], [3.14, 8.56, 8.22], [10.08, 7.66, 0.04], [4.14, 9.9, 2.65], [9.68, 4.68, 8.91], [2.82, 9.03, 0.15], [5.22, 9.46, 9.66], [0.37, 1.92, 6.14], [5.03, 5.2, 10.1], [7.45, 5.1, 0.16], [1.94, 0.74, 4.03], [7.26, 2.01, 2.91], [1.35, 7.1, 6.28], [5.67, 7.08, 0.92], [10.45, 9.52, 5.4], [3.55, 7.15, 2.43], [2.72, 6.4, 10.49], [6.02, 0.74, 8.06]], "Si": [[10.08, 0.02, 9.1], [2.14, 5.06, 0.79], [5.04, 4.85, 8.44], [7.16, 1.6, 4.52], [9.17, 3.05, 9.09], [2.31, 0.01, 0.15], [9.47, 9.41, 6.73], [4.04, 8.42, 3.31], [0.82, 3.52, 5.79], [6.84, 6.61, 7.42], [3.31, 5.73, 3.24], [9.34, 1.73, 6.46], [6.01, 5.46, 0.84], [5.85, 6.52, 4.57], [8.54, 6.28, 3.17]]}}, "density": {"method": "The volume that VASP's r²SCAN+rVV10 gave after the learned potential's quench.", "known_error": "It was 4% from the measured density (root mean square) in 45 oxide glasses and dense films.", "g_per_cm3": 7.23}, "thermal_conductivity": {"method": "Calculated by the harmonic theory of Allen and Feldman, in r²SCAN+rVV10 without spin, by our plane-wave PAW DFT code. That relaxed the cell's atoms again at its volume, to 0.003 eV/Å, and found its force constants by perturbation theory, at 500 eV and Γ. They were interpolated to 4×4×4 wavevectors, with the long-ranged forces of the Born charges. A mode's diffusivity sums its couplings to the others by the heat flux, and we gave that sum's delta function a Gaussian's standard deviation of 1.4 meV, which is four spacings of the lower half of the modes. The modes have Bose–Einstein statistics, and the structure is frozen at every temperature. Anharmonicity, the long free paths of sound waves, any electrons' heat and a film's interfaces are left out.", "known_error": "It usually reads low, and it failed its check on films. For about 55 bulk oxide glasses at room temperature, it gave a median 0.8 of the measured value, and 0.65 to 1.1 for eight in ten. About a quarter of those were measured as diffusivities, which we multiplied by our own heat capacities. For 19 oxide and nitride films the median was 0.8 too, but that range was 0.5 to 1.6, and it predicted the changes between one laboratory's films no better than assuming none. In–Zn and In–Ga–Zn oxides read 0.45 to 0.75, and no oxide of Hf or Zr could be checked. Other temperatures are nearly unchecked, and the cold values can be much lower still, as Si₃N₄'s was at 100 K.", "at_300_k_w_per_m_k": 0.734, "along_x_y_and_z_at_300_k_w_per_m_k": [0.699, 0.77, 0.734], "by_temperature_w_per_m_k": {"100 K": 0.323, "150 K": 0.464, "200 K": 0.579, "250 K": 0.667, "300 K": 0.734, "400 K": 0.824, "500 K": 0.878, "600 K": 0.912}}, "dielectric_response": {"method": "Perturbation theory in r²SCAN+rVV10 by our DFT code, on a shifted 2×2×2 mesh, with the ions' part from the harmonic modes at Γ. One soft mode can dominate that part in a cell.", "known_error": "These weren't themselves checked against measurements. In 356 oxide cells both constants were a median 2% above those of a method in VASP, whose static constant erred by about 25% against measured oxides. That one was 1.6 to 1.8 times too high for five of nine films with much La or Zr, and only 0.4 to 0.6 of the four highest measured constants, those of Nb₂O₅, SrTa₂O₆, LaLuO₃ and a bismuth borate.", "electronic_dielectric_constant": 4.9, "static_dielectric_constant": 18.4, "mean_born_charges_e": {"Al": 3.03, "Hf": 4.8, "N": -2.87, "O": -2.39, "Si": 3.38}}, "run_times": ["r²SCAN+rVV10 relaxation, perturbation theory with a field and Allen–Feldman sums in our DFT code (100 atoms): 577 s on 16 vCPUs (AMD EPYC)."]}